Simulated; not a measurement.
{"formula": "PtScTaO6", "space_group": "P4_2nm", "property": "electric field gradients and quadrupole couplings", "method": {"name": "r²SCAN", "program": "dft", "known_error": "In our tests on 74 crystals, 83 quadrupole couplings of various elements lay typically 10% from the measured ones, and within 25% four times in five, though small ones can be far off."}, "notes": ["The gradients are for atoms at rest. Vzz is the tensor's principal value of largest size. A coupling is the size of eQVzz/h, for the isotope's tabulated quadrupole moment Q (Stone, IAEA, INDC(NDS)-0833, 2021). A site's number counts its element's sites in the structure's order.", "Spin–orbit coupling is left out, which can move the gradients at and beside Pt and Ta. In our tests it moved some heavy elements' by next to nothing, and Bi's in Bi₂Se₃ by over half.", "The remaining notes are on the crystal's structure and ground state.", "In our tests on compounds of Rh, Ir, Pd, Pt or Au with oxygen or a halogen, the gap in r²SCAN was typically 30 to 50% narrower than HSE06's, which may itself be too wide."], "caution": "Some of these results are doubtful; see the notes after them.", "values": {"sites": {"Pt": {"Vzz_1e21_V_per_m2": null}, "Sc": {"Vzz_1e21_V_per_m2": 2.39, "asymmetry": 0.02, "Vzz_axis": "at right angles to c", "isotope": "45Sc", "quadrupole_coupling_size_MHz": 12.7, "highest_NQR_line_MHz": 2.72}, "Ta": {"Vzz_1e21_V_per_m2": -12.6, "asymmetry": 0.99, "isotope": "181Ta", "quadrupole_coupling_size_MHz": 963, "highest_NQR_line_MHz": 185}, "O1": {"Vzz_1e21_V_per_m2": 10.8, "asymmetry": 0.3, "isotope": "17O", "quadrupole_coupling_size_MHz": 6.66, "highest_NQR_line_MHz": 1.96}, "O2": {"Vzz_1e21_V_per_m2": 11.3, "asymmetry": 0.3, "isotope": "17O", "quadrupole_coupling_size_MHz": 6.98, "highest_NQR_line_MHz": 2.06}, "O3": {"Vzz_1e21_V_per_m2": 10.5, "asymmetry": 0.4, "isotope": "17O", "quadrupole_coupling_size_MHz": 6.51, "highest_NQR_line_MHz": 1.9}}}, "structure": {"cell": {"a": 4.707, "c": 9.396}, "sites": [["Pt", "2a", 0, 0, 0], ["Sc", "2a", 0, 0, 0.3295], ["Ta", "2a", 0, 0, 0.6619], ["O", "4c", 0.1857, 0.1857, 0.8305], ["O", "4c", 0.1994, 0.1994, 0.1618], ["O", "4c", 0.1997, 0.1997, 0.5096]], "relaxed_in": "r²SCAN", "starting_structure": "a calculated one from the Alexandria database"}, "ground_state": {"method": "r²SCAN", "program": "dft", "energy_above_hull_meV_per_atom": 53, "magnetic_order": "none"}, "notes_on_the_results": {"notes": ["In 10²¹ V/m², Vzz comes out as +2.57 (asymmetry 0.93) at Pt. That isn't given as a value, since it's what is left of large parts that cancel, on which our codes have disagreed.", "Among the atoms of Sc, Vzz lies along 2 different directions.", "Where the asymmetry is near 1, Vzz's sign and axis say little."]}, "run_times": {"this_property": ["r²SCAN single point with electric field gradients (18 atoms, 192 k-points): 17 s on 4 vCPUs (AMD EPYC)."]}}